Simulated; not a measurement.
{"series": "on α-cristobalite SiO₂(101) with 4.9 single silanols per nm²: first MMe₃ binds at O–H and loses Me as CH₄; and in this step iPrOH replaces the grafted group's Me with OiPr, releasing CH₄", "what_changes": "the central atom M", "about": "These values are gathered from the members' own records, and the series may have further members that aren't given here. A pair of members is compared in the methods that have both. The methods disagree on it if two put it in opposite orders, each by more than any stated margin, and it's otherwise too close to tell if one is within that margin. Signs are counted likewise. A percentage is null where the mean size is within the margin. Agreement between methods doesn't show that they're right.", "quantities": [{"quantity": "the barrier from the lowest earlier minimum on the surface to the saddle, in eV", "methods_and_checks": ["Plane-wave PAW DFT on slabs in VASP 6.6.1, with no zero-point terms. A learned potential proposed the structures, r²SCAN+rVV10 converged them, and any other method is a single point on those. This sort of step missed our check against measurements. Against 4 measured apparent activation energies, of silanes with silica's OH and of water with Al–CH₃, with zero-point terms added, r²SCAN+rVV10 was off by 0.27 eV on average (31% of their mean size), and too low in 2. On the same structures the error was 0.26 eV (30%) in HSE06-D3(BJ), 0.28 eV (33%) in rev-vdW-DF2, 0.48 eV (56%) in RPBE. Of 5 differences over 0.3 eV between those cases, r²SCAN+rVV10 had the right sign in 3, and was off by 0.45 eV (55%) on average. One reference was measured in supercritical CO₂, and one is our slope through two measured rates. No barrier of a metal precursor, or on a nitride, was checked. As a rough test of energies, one molecule's ligand exchanges in r²SCAN+rVV10 released this share of a whole cycle's measured heat, which includes the film's condensation: 72% for Al₂O₃. These checks, and any counts of repeated searches, are from calculations in our DFT code, another code. On our DFT code's structures for 81 cases, VASP's barriers and energies differed from that code's by a mean 0.016 eV in r²SCAN+rVV10 (1.4% of their mean size), by 0.009 eV or less in HSE06-D3(BJ) and RPBE (under 1%), and by 0.031 eV in rev-vdW-DF2 (3%). In the 38 quickest of 64 cases that were repeated whole, r²SCAN+rVV10's values differed by a median 0.013 eV (1%). But three of those searches ended with another path or site, and had values up to fourfold, or 1.5 eV, apart. RPBE has no dispersion term, so can put a state that dispersion binds, as it does a large adsorbed molecule, far too high. The methods' agreement is therefore also counted without it. A value “on a cluster” is a hybrid's on the slab, corrected to the named method on a cluster that is cut from it, and so isn't independent of that hybrid's."], "members": [{"member": "Al", "r²SCAN+rVV10": 0.84, "HSE06-D3(BJ)": 0.94, "rev-vdW-DF2": 0.82, "RPBE": 0.76, "ωB97M-V on a cluster": 1.04}, {"member": "Ga", "r²SCAN+rVV10": 1.16, "HSE06-D3(BJ)": 1.26, "rev-vdW-DF2": 1.12, "RPBE": 1.15, "ωB97M-V on a cluster": 1.39}, {"member": "In", "r²SCAN+rVV10": 1.12, "HSE06-D3(BJ)": 1.29, "rev-vdW-DF2": 1.16, "RPBE": 1.25, "ωB97M-V on a cluster": 1.28}], "agreement": {"margin": 0.03, "all methods but RPBE and ωB97M-V on a cluster": {"on_each_member's_sign": {"agree": 3, "disagree": 0}, "on_each_pair's_order": {"agree": 2, "disagree": 1}}, "all methods": {"on_each_member's_sign": {"agree": 3, "disagree": 0}, "on_each_pair's_order": {"agree": 2, "disagree": 1}}, "HSE06-D3(BJ) against r²SCAN+rVV10": {"on_each_member's_sign": {"agree": 3, "disagree": 0}, "on_each_pair's_order": {"agree": 2, "disagree": 0, "too_close_to_tell": 1}, "mean_difference": 0.123, "mean_absolute_difference_as_percent_of_the_mean_size": 11.9, "mean_absolute_difference_in_changes_between_members_as_percent_of_their_mean_size": 21.9}, "rev-vdW-DF2 against r²SCAN+rVV10": {"on_each_member's_sign": {"agree": 3, "disagree": 0}, "on_each_pair's_order": {"agree": 2, "disagree": 1}, "mean_difference": -0.00667, "mean_absolute_difference_as_percent_of_the_mean_size": 3.2, "mean_absolute_difference_in_changes_between_members_as_percent_of_their_mean_size": 25.0}, "RPBE against r²SCAN+rVV10": {"on_each_member's_sign": {"agree": 3, "disagree": 0}, "on_each_pair's_order": {"agree": 2, "disagree": 1}, "mean_difference": 0.0133, "mean_absolute_difference_as_percent_of_the_mean_size": 7.1, "mean_absolute_difference_in_changes_between_members_as_percent_of_their_mean_size": 65.6}, "ωB97M-V on a cluster against r²SCAN+rVV10": {"on_each_member's_sign": {"agree": 3, "disagree": 0}, "on_each_pair's_order": {"agree": 3, "disagree": 0}, "mean_difference": 0.197, "mean_absolute_difference_as_percent_of_the_mean_size": 18.9, "mean_absolute_difference_in_changes_between_members_as_percent_of_their_mean_size": 21.9}}}, {"quantity": "the largest rise on the whole way from the reactants to the products, any desorption included, in eV", "methods_and_checks": ["Plane-wave PAW DFT on slabs in VASP 6.6.1, with no zero-point terms. A learned potential proposed the structures, r²SCAN+rVV10 converged them, and any other method is a single point on those. This sort of step missed our check against measurements. Against 4 measured apparent activation energies, of silanes with silica's OH and of water with Al–CH₃, with zero-point terms added, r²SCAN+rVV10 was off by 0.27 eV on average (31% of their mean size), and too low in 2. On the same structures the error was 0.26 eV (30%) in HSE06-D3(BJ), 0.28 eV (33%) in rev-vdW-DF2, 0.48 eV (56%) in RPBE. Of 5 differences over 0.3 eV between those cases, r²SCAN+rVV10 had the right sign in 3, and was off by 0.45 eV (55%) on average. One reference was measured in supercritical CO₂, and one is our slope through two measured rates. No barrier of a metal precursor, or on a nitride, was checked. As a rough test of energies, one molecule's ligand exchanges in r²SCAN+rVV10 released this share of a whole cycle's measured heat, which includes the film's condensation: 72% for Al₂O₃. These checks, and any counts of repeated searches, are from calculations in our DFT code, another code. On our DFT code's structures for 81 cases, VASP's barriers and energies differed from that code's by a mean 0.016 eV in r²SCAN+rVV10 (1.4% of their mean size), by 0.009 eV or less in HSE06-D3(BJ) and RPBE (under 1%), and by 0.031 eV in rev-vdW-DF2 (3%). In the 38 quickest of 64 cases that were repeated whole, r²SCAN+rVV10's values differed by a median 0.013 eV (1%). But three of those searches ended with another path or site, and had values up to fourfold, or 1.5 eV, apart. RPBE has no dispersion term, so can put a state that dispersion binds, as it does a large adsorbed molecule, far too high. The methods' agreement is therefore also counted without it. A value “on a cluster” is a hybrid's on the slab, corrected to the named method on a cluster that is cut from it, and so isn't independent of that hybrid's."], "members": [{"member": "Al", "r²SCAN+rVV10": 0.84, "HSE06-D3(BJ)": 0.94, "rev-vdW-DF2": 0.82, "RPBE": 0.76, "ωB97M-V on a cluster": 1.04}, {"member": "Ga", "r²SCAN+rVV10": 1.16, "HSE06-D3(BJ)": 1.26, "rev-vdW-DF2": 1.12, "RPBE": 1.15, "ωB97M-V on a cluster": 1.39}, {"member": "In", "r²SCAN+rVV10": 1.12, "HSE06-D3(BJ)": 1.29, "rev-vdW-DF2": 1.16, "RPBE": 1.25, "ωB97M-V on a cluster": 1.28}], "agreement": {"margin": 0.03, "all methods but RPBE and ωB97M-V on a cluster": {"on_each_member's_sign": {"agree": 3, "disagree": 0}, "on_each_pair's_order": {"agree": 2, "disagree": 1}}, "all methods": {"on_each_member's_sign": {"agree": 3, "disagree": 0}, "on_each_pair's_order": {"agree": 2, "disagree": 1}}, "HSE06-D3(BJ) against r²SCAN+rVV10": {"on_each_member's_sign": {"agree": 3, "disagree": 0}, "on_each_pair's_order": {"agree": 2, "disagree": 0, "too_close_to_tell": 1}, "mean_difference": 0.123, "mean_absolute_difference_as_percent_of_the_mean_size": 11.9, "mean_absolute_difference_in_changes_between_members_as_percent_of_their_mean_size": 21.9}, "rev-vdW-DF2 against r²SCAN+rVV10": {"on_each_member's_sign": {"agree": 3, "disagree": 0}, "on_each_pair's_order": {"agree": 2, "disagree": 1}, "mean_difference": -0.00667, "mean_absolute_difference_as_percent_of_the_mean_size": 3.2, "mean_absolute_difference_in_changes_between_members_as_percent_of_their_mean_size": 25.0}, "RPBE against r²SCAN+rVV10": {"on_each_member's_sign": {"agree": 3, "disagree": 0}, "on_each_pair's_order": {"agree": 2, "disagree": 1}, "mean_difference": 0.0133, "mean_absolute_difference_as_percent_of_the_mean_size": 7.1, "mean_absolute_difference_in_changes_between_members_as_percent_of_their_mean_size": 65.6}, "ωB97M-V on a cluster against r²SCAN+rVV10": {"on_each_member's_sign": {"agree": 3, "disagree": 0}, "on_each_pair's_order": {"agree": 3, "disagree": 0}, "mean_difference": 0.197, "mean_absolute_difference_as_percent_of_the_mean_size": 18.9, "mean_absolute_difference_in_changes_between_members_as_percent_of_their_mean_size": 21.9}}}, {"quantity": "the saddle's energy from the gas, in eV", "methods_and_checks": ["Plane-wave PAW DFT on slabs in VASP 6.6.1, with no zero-point terms. A learned potential proposed the structures, r²SCAN+rVV10 converged them, and any other method is a single point on those. This sort of step missed our check against measurements. Against 4 measured apparent activation energies, of silanes with silica's OH and of water with Al–CH₃, with zero-point terms added, r²SCAN+rVV10 was off by 0.27 eV on average (31% of their mean size), and too low in 2. On the same structures the error was 0.26 eV (30%) in HSE06-D3(BJ), 0.28 eV (33%) in rev-vdW-DF2, 0.48 eV (56%) in RPBE. Of 5 differences over 0.3 eV between those cases, r²SCAN+rVV10 had the right sign in 3, and was off by 0.45 eV (55%) on average. One reference was measured in supercritical CO₂, and one is our slope through two measured rates. No barrier of a metal precursor, or on a nitride, was checked. As a rough test of energies, one molecule's ligand exchanges in r²SCAN+rVV10 released this share of a whole cycle's measured heat, which includes the film's condensation: 72% for Al₂O₃. These checks, and any counts of repeated searches, are from calculations in our DFT code, another code. On our DFT code's structures for 81 cases, VASP's barriers and energies differed from that code's by a mean 0.016 eV in r²SCAN+rVV10 (1.4% of their mean size), by 0.009 eV or less in HSE06-D3(BJ) and RPBE (under 1%), and by 0.031 eV in rev-vdW-DF2 (3%). In the 38 quickest of 64 cases that were repeated whole, r²SCAN+rVV10's values differed by a median 0.013 eV (1%). But three of those searches ended with another path or site, and had values up to fourfold, or 1.5 eV, apart. RPBE has no dispersion term, so can put a state that dispersion binds, as it does a large adsorbed molecule, far too high. The methods' agreement is therefore also counted without it. A value “on a cluster” is a hybrid's on the slab, corrected to the named method on a cluster that is cut from it, and so isn't independent of that hybrid's."], "members": [{"member": "Al", "r²SCAN+rVV10": -0.3, "HSE06-D3(BJ)": -0.16, "rev-vdW-DF2": -0.25, "RPBE": 0.44, "ωB97M-V on a cluster": -0.02}, {"member": "Ga", "r²SCAN+rVV10": 0.12, "HSE06-D3(BJ)": 0.24, "rev-vdW-DF2": 0.17, "RPBE": 0.91, "ωB97M-V on a cluster": 0.42}, {"member": "In", "r²SCAN+rVV10": 0.08, "HSE06-D3(BJ)": 0.27, "rev-vdW-DF2": 0.23, "RPBE": 0.98, "ωB97M-V on a cluster": 0.29}], "agreement": {"margin": 0.03, "all methods but RPBE and ωB97M-V on a cluster": {"on_each_member's_sign": {"agree": 3, "disagree": 0}, "on_each_pair's_order": {"agree": 2, "disagree": 1}}, "all methods": {"on_each_member's_sign": {"agree": 2, "disagree": 1}, "on_each_pair's_order": {"agree": 2, "disagree": 1}}, "HSE06-D3(BJ) against r²SCAN+rVV10": {"on_each_member's_sign": {"agree": 3, "disagree": 0}, "on_each_pair's_order": {"agree": 2, "disagree": 0, "too_close_to_tell": 1}, "mean_difference": 0.15, "mean_absolute_difference_as_percent_of_the_mean_size": 90.0, "mean_absolute_difference_in_changes_between_members_as_percent_of_their_mean_size": 16.7}, "rev-vdW-DF2 against r²SCAN+rVV10": {"on_each_member's_sign": {"agree": 3, "disagree": 0}, "on_each_pair's_order": {"agree": 2, "disagree": 1}, "mean_difference": 0.0833, "mean_absolute_difference_as_percent_of_the_mean_size": 50.0, "mean_absolute_difference_in_changes_between_members_as_percent_of_their_mean_size": 23.8}, "RPBE against r²SCAN+rVV10": {"on_each_member's_sign": {"agree": 2, "disagree": 1}, "on_each_pair's_order": {"agree": 2, "disagree": 1}, "mean_difference": 0.81, "mean_absolute_difference_as_percent_of_the_mean_size": 486.0, "mean_absolute_difference_in_changes_between_members_as_percent_of_their_mean_size": 38.1}, "ωB97M-V on a cluster against r²SCAN+rVV10": {"on_each_member's_sign": {"agree": 2, "disagree": 0, "too_close_to_tell": 1}, "on_each_pair's_order": {"agree": 3, "disagree": 0}, "mean_difference": 0.263, "mean_absolute_difference_as_percent_of_the_mean_size": 158.0, "mean_absolute_difference_in_changes_between_members_as_percent_of_their_mean_size": 21.4}}}, {"quantity": "the adsorption energy, in eV", "methods_and_checks": ["Plane-wave PAW DFT on slabs in VASP 6.6.1, with no zero-point terms. A learned potential proposed the structures, r²SCAN+rVV10 converged them, and any other method is a single point on those. This sort of step missed our check against measurements. Against 4 measured apparent activation energies, of silanes with silica's OH and of water with Al–CH₃, with zero-point terms added, r²SCAN+rVV10 was off by 0.27 eV on average (31% of their mean size), and too low in 2. On the same structures the error was 0.26 eV (30%) in HSE06-D3(BJ), 0.28 eV (33%) in rev-vdW-DF2, 0.48 eV (56%) in RPBE. Of 5 differences over 0.3 eV between those cases, r²SCAN+rVV10 had the right sign in 3, and was off by 0.45 eV (55%) on average. One reference was measured in supercritical CO₂, and one is our slope through two measured rates. No barrier of a metal precursor, or on a nitride, was checked. As a rough test of energies, one molecule's ligand exchanges in r²SCAN+rVV10 released this share of a whole cycle's measured heat, which includes the film's condensation: 72% for Al₂O₃. These checks, and any counts of repeated searches, are from calculations in our DFT code, another code. On our DFT code's structures for 81 cases, VASP's barriers and energies differed from that code's by a mean 0.016 eV in r²SCAN+rVV10 (1.4% of their mean size), by 0.009 eV or less in HSE06-D3(BJ) and RPBE (under 1%), and by 0.031 eV in rev-vdW-DF2 (3%). In the 38 quickest of 64 cases that were repeated whole, r²SCAN+rVV10's values differed by a median 0.013 eV (1%). But three of those searches ended with another path or site, and had values up to fourfold, or 1.5 eV, apart. RPBE has no dispersion term, so can put a state that dispersion binds, as it does a large adsorbed molecule, far too high. The methods' agreement is therefore also counted without it. A value “on a cluster” is a hybrid's on the slab, corrected to the named method on a cluster that is cut from it, and so isn't independent of that hybrid's."], "members": [{"member": "Al", "r²SCAN+rVV10": -1.14, "HSE06-D3(BJ)": -1.1, "rev-vdW-DF2": -1.08, "RPBE": -0.33, "ωB97M-V on a cluster": -1.06}, {"member": "Ga", "r²SCAN+rVV10": -1.04, "HSE06-D3(BJ)": -1.02, "rev-vdW-DF2": -0.95, "RPBE": -0.23, "ωB97M-V on a cluster": -0.98}, {"member": "In", "r²SCAN+rVV10": -1.04, "HSE06-D3(BJ)": -1.02, "rev-vdW-DF2": -0.93, "RPBE": -0.27, "ωB97M-V on a cluster": -0.99}], "agreement": {"margin": 0.03, "all methods but RPBE and ωB97M-V on a cluster": {"on_each_member's_sign": {"agree": 3, "disagree": 0}, "on_each_pair's_order": {"agree": 2, "disagree": 0, "too_close_to_tell": 1}}, "all methods": {"on_each_member's_sign": {"agree": 3, "disagree": 0}, "on_each_pair's_order": {"agree": 2, "disagree": 0, "too_close_to_tell": 1}}, "HSE06-D3(BJ) against r²SCAN+rVV10": {"on_each_member's_sign": {"agree": 3, "disagree": 0}, "on_each_pair's_order": {"agree": 2, "disagree": 0, "too_close_to_tell": 1}, "mean_difference": 0.0267, "mean_absolute_difference_as_percent_of_the_mean_size": 2.5, "mean_absolute_difference_in_changes_between_members_as_percent_of_their_mean_size": 20.0}, "rev-vdW-DF2 against r²SCAN+rVV10": {"on_each_member's_sign": {"agree": 3, "disagree": 0}, "on_each_pair's_order": {"agree": 2, "disagree": 0, "too_close_to_tell": 1}, "mean_difference": 0.0867, "mean_absolute_difference_as_percent_of_the_mean_size": 8.1, "mean_absolute_difference_in_changes_between_members_as_percent_of_their_mean_size": 50.0}, "RPBE against r²SCAN+rVV10": {"on_each_member's_sign": {"agree": 3, "disagree": 0}, "on_each_pair's_order": {"agree": 2, "disagree": 0, "too_close_to_tell": 1}, "mean_difference": 0.797, "mean_absolute_difference_as_percent_of_the_mean_size": 74.2, "mean_absolute_difference_in_changes_between_members_as_percent_of_their_mean_size": 40.0}, "ωB97M-V on a cluster against r²SCAN+rVV10": {"on_each_member's_sign": {"agree": 3, "disagree": 0}, "on_each_pair's_order": {"agree": 2, "disagree": 0, "too_close_to_tell": 1}, "mean_difference": 0.0633, "mean_absolute_difference_as_percent_of_the_mean_size": 5.9, "mean_absolute_difference_in_changes_between_members_as_percent_of_their_mean_size": 30.0}}}, {"quantity": "the reaction energy, in eV", "methods_and_checks": ["Plane-wave PAW DFT on slabs in VASP 6.6.1, with no zero-point terms. A learned potential proposed the structures, r²SCAN+rVV10 converged them, and any other method is a single point on those. This sort of step missed our check against measurements. Against 4 measured apparent activation energies, of silanes with silica's OH and of water with Al–CH₃, with zero-point terms added, r²SCAN+rVV10 was off by 0.27 eV on average (31% of their mean size), and too low in 2. On the same structures the error was 0.26 eV (30%) in HSE06-D3(BJ), 0.28 eV (33%) in rev-vdW-DF2, 0.48 eV (56%) in RPBE. Of 5 differences over 0.3 eV between those cases, r²SCAN+rVV10 had the right sign in 3, and was off by 0.45 eV (55%) on average. One reference was measured in supercritical CO₂, and one is our slope through two measured rates. No barrier of a metal precursor, or on a nitride, was checked. As a rough test of energies, one molecule's ligand exchanges in r²SCAN+rVV10 released this share of a whole cycle's measured heat, which includes the film's condensation: 72% for Al₂O₃. These checks, and any counts of repeated searches, are from calculations in our DFT code, another code. On our DFT code's structures for 81 cases, VASP's barriers and energies differed from that code's by a mean 0.016 eV in r²SCAN+rVV10 (1.4% of their mean size), by 0.009 eV or less in HSE06-D3(BJ) and RPBE (under 1%), and by 0.031 eV in rev-vdW-DF2 (3%). In the 38 quickest of 64 cases that were repeated whole, r²SCAN+rVV10's values differed by a median 0.013 eV (1%). But three of those searches ended with another path or site, and had values up to fourfold, or 1.5 eV, apart. RPBE has no dispersion term, so can put a state that dispersion binds, as it does a large adsorbed molecule, far too high. The methods' agreement is therefore also counted without it. A value “on a cluster” is a hybrid's on the slab, corrected to the named method on a cluster that is cut from it, and so isn't independent of that hybrid's."], "members": [{"member": "Al", "r²SCAN+rVV10": -2.05, "HSE06-D3(BJ)": -1.94, "rev-vdW-DF2": -2.0, "RPBE": -1.61}, {"member": "Ga", "r²SCAN+rVV10": -1.3, "HSE06-D3(BJ)": -1.23, "rev-vdW-DF2": -1.23, "RPBE": -0.9}, {"member": "In", "r²SCAN+rVV10": -1.14, "HSE06-D3(BJ)": -1.04, "rev-vdW-DF2": -1.04, "RPBE": -0.74, "ωB97M-V on a cluster": -1.05}], "agreement": {"margin": 0.03, "all methods but RPBE and ωB97M-V on a cluster": {"on_each_member's_sign": {"agree": 3, "disagree": 0}, "on_each_pair's_order": {"agree": 3, "disagree": 0}}, "all methods": {"on_each_member's_sign": {"agree": 3, "disagree": 0}, "on_each_pair's_order": {"agree": 3, "disagree": 0}}, "HSE06-D3(BJ) against r²SCAN+rVV10": {"on_each_member's_sign": {"agree": 3, "disagree": 0}, "on_each_pair's_order": {"agree": 3, "disagree": 0}, "mean_difference": 0.0933, "mean_absolute_difference_as_percent_of_the_mean_size": 6.2, "mean_absolute_difference_in_changes_between_members_as_percent_of_their_mean_size": 4.4}, "rev-vdW-DF2 against r²SCAN+rVV10": {"on_each_member's_sign": {"agree": 3, "disagree": 0}, "on_each_pair's_order": {"agree": 3, "disagree": 0}, "mean_difference": 0.0733, "mean_absolute_difference_as_percent_of_the_mean_size": 4.9, "mean_absolute_difference_in_changes_between_members_as_percent_of_their_mean_size": 5.5}, "RPBE against r²SCAN+rVV10": {"on_each_member's_sign": {"agree": 3, "disagree": 0}, "on_each_pair's_order": {"agree": 3, "disagree": 0}, "mean_difference": 0.413, "mean_absolute_difference_as_percent_of_the_mean_size": 27.6, "mean_absolute_difference_in_changes_between_members_as_percent_of_their_mean_size": 4.4}}}]}